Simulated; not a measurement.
{"formula": "SrCrN3", "space_group": "Cmcm", "property": "optical response and colour of a metal", "method": {"name": "r²SCAN", "program": "dft", "known_error": "In our tests on 21 metals, its reflectance near 633 nm missed the measured one by 4 percentage points in the median, but by 19 to 28 in copper, TiN and AuAl₂, and in an earlier test by 38 in VN."}, "notes": ["The spectrum is that of independent particles, without local fields or spin–orbit coupling. The free electrons' damping isn't calculated, but taken as 0.1 eV. The transitions between bands are smeared by 0.1 eV, and their lifetimes, which would smooth peaks and dips, are left out.", "A reflectance is a flat surface's at normal incidence, and the colour is that of its mirror reflection in daylight. They and ε are means over polarisations. The film is free-standing and has that mean ε, and the sunlight is AM1.5G. The sphere is far smaller than the wavelength, and a value for a range is a mean over photon energy.", "These are the figures of the magnetic order that is given, and can change much with that order. The plasma energy and colour can be far off if the moments are false.", "The remaining notes are on the crystal's structure and ground state.", "r²SCAN can give a metal moments that are too large, or that the real one lacks, and can choose the wrong order."], "caution": "Some of these results are doubtful; see the notes after them.", "values": {"unscreened_plasma_energy_of_free_electrons_eV": null, "polarisation_of_plasmon_and_onset": "none, as they are those of the mean ε", "lowest_plasmon_eV": null, "interband_onset_eV": null, "reflectance_percent": {"450 nm": 42, "550 nm": 46, "633 nm": 43, "650 nm": 43}, "permittivity_at_633_nm": {"ε1": 3.3, "ε2": 13}, "interband_ε2": {"0.5 eV": 8.8, "0.75 eV": 8.0, "1 eV": 11, "1.25 eV": 28, "1.5 eV": 19, "2 eV": 14, "3 eV": 6.2, "5 eV": 3.1}, "colour_CIELAB": {"L*": 73, "a*": -4, "b*": 4, "C*": 6}, "sunlight_absorbed_by_an_opaque_piece_percent": 55, "daylight_through_a_10_nm_film_percent": 33, "width_of_hyperbolic_range_eV": 0.0, "absorption_of_a_small_sphere_in_water_um2_per_um3": {"400 to 700 nm": 22, "700 to 1350 nm": 4.8}, "mean_interband_ε2_from_800_to_2500_nm": 16}, "structure": {"cell": {"a": 4.141, "b": 12.067, "c": 5.58}, "sites": [["Sr", "4c", 0, 0.3681, 0.25], ["Cr", "4c", 0, 0.0907, 0.25], ["N", "4a", 0, 0, 0], ["N", "8g", 0.1557, 0.6828, 0.25]], "relaxed_in": "r²SCAN", "starting_structure": "a calculated one from the Open Quantum Materials Database"}, "ground_state": {"method": "r²SCAN", "program": "dft", "energy_above_hull_meV_per_atom": 123, "magnetic_order": "ferromagnetic", "kind_of_order_is_decided_in_this_method": false}, "notes_on_the_results": {"notes": ["In this method it is a semimetal, whose few free carriers depend on how the Fermi level is smeared. Their plasma energy comes out about 1.0 eV (1.5 along a, 0.8 along b and 0.8 along c), which is too rough to count as a value, and the plasmon gets none either.", "Up to 8 eV, the mean ε₂ of the transitions between bands has local peaks of 28 at 1.3 eV, 4.8 at 5.3 eV and 4.7 at 6.2 eV. It is already over 1 at 0.3 eV, the lowest energy that is looked at, so no onset is given.", "At 633 nm, by axis, ε is 0.83 + 22i along a, 8.2 + 8.3i along b and 0.71 + 10i along c. Depending on the polarisation, it reflects 55% along a, 34% along b and 41% along c, a contrast of 21 points.", "Between 0.5 and 5 eV, a small sphere of it in water absorbs with its most prominent peak at 3.68 eV, where its cross-section for each volume is 56 μm² per μm³ and ε is −1.9 + 4.2i for the polarisation that absorbs most. The sphere's plasmon needs ε₁ near −3.5 and a small ε₂.", "From 2.05 eV to 5.19 eV, ε₁ is negative for one polarisation and positive for another, and that is the widest of several such stretches. But to count as hyperbolic it has to be larger in size than ε₂ in both, and no such range is 0.05 eV wide. Within that stretch it comes nearest at 2.59 eV, where ε is −6.6 + 14i along a, 4.4 + 9.5i along b and −1.1 + 5.0i along c.", "The remaining notes are on the crystal's structure and ground state.", "The magnetic order is undecided, since the lowest states are too close to rank with confidence.", "The ground state's bands, in r²SCAN, touch or overlap only slightly, and that functional can close a real gap."]}, "run_times": {"this_property": ["r²SCAN single point with independent-particle optics (10 atoms, 768 k-points, 384-point k-mesh for the optics, 105 bands, k·p interpolation between the k-points, spin-polarised): 48 s on 16 vCPUs (AMD EPYC)."]}}